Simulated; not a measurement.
{"formula": "Li2BaSiSe4", "space_group": "I-42m", "property": "orbital make-up of the electronic states", "method": {"name": "r²SCAN+rVV10, with Löwdin's projections of the states", "program": "our DFT code", "known_error": "In our tests on 61 crystals, our DFT code and VASP agreed within 0.05 eV on a centre and 1 point on a share nine times in ten, but another choice of orbitals often changes a share by 10 to 60% of itself, and typically moves a centre by 0.1 eV, or by 0.3 for an early metal's d and 0.7 for a metal's p."}, "notes": ["Our DFT code projects the states on free atoms' orbitals, made orthogonal by Löwdin's method, and our own script averages over energy, so counts and shares are approximate.", "A shell's centre is the mean energy of the middle 80% of its filled states, over all its element's atoms, and its marks are the means around their 10% and 90% points. Its count includes its share of the bonds, so a formally empty shell has one too.", "Energies are from the valence-band top, and states are counted down to −17 eV. A shell may have gaps between its marks, so its centre is a mean and needn't be a level. Weight in a distant band can pull a mark far out, and the centre too.", "The shares of the highest filled and the lowest empty state are means over any states that are degenerate with them. Those within 0.3 eV can differ, since a flatter band nearby can outweigh that state.", "The rest of the states lies in shells that aren't named, such as most elements' outer s, or in no orbital, as between the atoms. Most metals' empty p shells aren't projected on, so their neighbours' counts and shares take in part of that weight.", "The empty d shell of Ba is projected on for the shares, and not for the counts.", "The d shell of Ba is wide enough to take in part of the neighbours' states, so its weight in the filled states can be too high.", "These states are calculated without spin–orbit coupling, which would split Ba 5p and Se 4p.", "The remaining notes are on the crystal's structure and ground state.", "The gap in r²SCAN+rVV10 is typically 20 to 30% too narrow, by our tests."], "structure": {"cell": {"a": 6.92, "c": 8.296}, "sites": [["Li", "4d", 0, 0.5, 0.25], ["Ba", "2a", 0, 0, 0], ["Si", "2b", 0, 0, 0.5], ["Se", "8i", 0.1905, 0.1905, 0.3426]], "relaxed_in": "r²SCAN+rVV10", "starting_structure": "a calculated one, made by putting other elements into a structure from the Materials Project or the Crystallography Open Database and relaxing it with the learned potential PET-OMat"}, "values": {"filled_shells": {"Ba 5p": {"electrons_per_atom": 6.0, "centre_eV": -12.29, "lower_mark_eV": -13.0, "upper_mark_eV": -11.6}, "Si 3p": {"electrons_per_atom": 2.3, "centre_eV": null, "lower_mark_eV": null, "upper_mark_eV": -2.8}, "Se 4p": {"electrons_per_atom": 5.0, "centre_eV": -1.92, "lower_mark_eV": -4.4, "upper_mark_eV": -0.7}}, "shares_within_0.3_eV_of_the_valence_band_top_percent": {"Se 4p": 97, "Ba 5d": 1, "the rest": 2}, "shares_within_0.3_eV_of_the_conduction_band_bottom_percent": {"Ba 5d": 37, "Se 4p": 24, "Si 3p": 1, "the rest": 39}, "shares_of_the_highest_filled_state_percent": {"Se 4p": 99, "the rest": 1}, "shares_of_the_lowest_empty_state_percent": {"Ba 5d": 39, "Se 4p": 22, "the rest": 39}}, "ground_state": {"method": "r²SCAN+rVV10", "program": "our DFT code", "energy_above_hull_meV_per_atom": 0, "magnetic_order": "none"}, "notes_on_the_results": {"notes": ["Part of Si 3p lies far down, among the s bands, which pull its lower mark down to −12.5 eV, and can pull its centre too, which comes out at −5.78 eV, so neither is given as a value.", "The highest energy at which Ba 5p holds most of the states is −11.47 eV, and the next band begins 4.75 eV above that."]}, "run_times": {"this_property": ["Our DFT code, r²SCAN+rVV10 single point with density of states, 2 runs (8 atoms, 5×5×5 k-mesh, 12×12×12 k-mesh for the density of states): 29 to 41 s each on 16 vCPUs (Intel Xeon).", "Of these, the runs added for the analysis of the shells (methods run: r²SCAN+rVV10) used 7.7 vCPU-minutes.", "Of these, the runs added for the analysis of the band edges (methods run: r²SCAN+rVV10) used 11 vCPU-minutes.", "A calculation may also rest on runs that weren't added for it."]}}